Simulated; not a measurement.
{"formula": "BaCu2SnS4", "space_group": "C2", "property": "dielectric response", "method": {"name": "r²SCAN perturbation theory, at 0 K", "program": "dft", "known_error": "In our tests against measurements, in r²SCAN, electronic permittivities over 5, in transition metals' compounds, were typically 16% too high (12 crystals), and static ones under 20 in those compounds were 13% off (10, mostly measured at room temperature)."}, "notes": ["In our tests on crystals that have gaps under 1.5 eV and no Pb or Bi, the electronic permittivity was up to 40% off.", "Our six compounds of Cu had electronic permittivities 15 to 38% too high.", "The indices and the reflectance, at normal incidence, hold well below the gap and above the vibrations, and the polarisability is by Clausius and Mossotti's relation. A single permittivity is a mean over directions, and the single index and the reflectance follow from the mean electronic permittivity. The principal indices are listed lowest first, and the birefringence is their spread.", "Tensors have x along a and y in the plane of a and b, and a Born tensor is that of the atom at its site's listed position, with a row for each direction of the field. An element's sites are numbered in the structure's order.", "The listed frequencies are harmonic, at Γ and transverse, with each degenerate set given once. Stability away from Γ wasn't calculated.", "The static permittivity is for a cell that keeps its shape, so it leaves out any part from a piezoelectric strain.", "The values leave out spin–orbit coupling.", "The remaining notes are on the crystal's structure and ground state.", "r²SCAN puts Cu's and Ag's filled d levels too high, so such a compound's gap is typically 0.6 to 1.1 eV too narrow, and can close."], "caution": "Some of these results are doubtful; see the notes after them.", "structure": {"cell": {"a": 10.816, "b": 6.32, "c": 7.514, "beta": 131.18}, "sites": [["Ba", "2a", 0, 0, 0], ["Cu", "4c", 0.2003, 0.9423, 0.6227], ["Sn", "2b", 0, 0.505, 0.5], ["S", "4c", 0.1715, 0.7397, 0.8357], ["S", "4c", 0.1765, 0.2696, 0.4968]], "relaxed_in": "r²SCAN", "starting_structure": "a calculated one from the Alexandria database"}, "values": {"static_permittivity": 10.4, "electronic_permittivity": 6.5, "ionic_permittivity": 3.9, "refractive_index": 2.55, "principal_refractive_indices": [2.228, 2.628, 2.761], "birefringence": 0.533, "reflectance_below_the_gap": 0.191, "electronic_polarisability_Å3_per_formula_unit": 29.9, "static_permittivity_tensor": [[11.0, 0, -0.15], [0, 11.0, 0], [-0.15, 0, 9.14]], "electronic_permittivity_tensor": [[6.86, 0, -0.3], [0, 7.62, 0], [-0.3, 0, 5.01]], "born_charges_e": [{"site": "Ba", "mean": 2.76, "tensor": [[2.91, 0, 0], [0, 2.21, 0], [0.09, 0, 3.17]]}, {"site": "Cu", "mean": 0.54, "tensor": [[0.81, 0.08, -0.28], [-0.33, 0.55, 0.09], [-0.2, -0.01, 0.24]]}, {"site": "Sn", "mean": 3.11, "tensor": [[3.53, 0, 0.62], [0, 3.29, 0], [0.23, 0, 2.5]]}, {"site": "S1", "mean": -1.88, "tensor": [[-2.02, 0.28, -0.07], [0.3, -1.84, -0.55], [-0.02, -0.12, -1.77]]}, {"site": "S2", "mean": -1.6, "tensor": [[-2.02, 0.18, 0.05], [0.33, -1.46, -0.25], [0.06, -0.36, -1.31]]}], "infrared_active_frequencies_cm-1": [53, 60, 61, 84, 86, 90, 103, 132, 137, 145, 152, 176, 177, 276, 282, 292, 300, 326, 330, 355, 372], "permittivity_that_each_adds": [0.18, 0.04, 0.23, 0.09, 0.11, 0.29, 0.14, 0.04, 0.17, 0.3, 0.29, 0.16, 1.0, 0.02, 0.14, 0.23, 0.13, 0.01, 0.14, 0.13, 0.03], "other_optical_frequencies_cm-1": [], "highest_polar_longitudinal_frequency_cm-1": 376}, "measured": ["Measured on Cu2BaSnS4 (trigonal P31): electronic permittivity 4.8 (film, spectroscopic ellipsometry)."], "ground_state": {"method": "r²SCAN", "program": "dft", "energy_above_hull_meV_per_atom": 29, "magnetic_order": "none"}, "notes_on_the_results": {"notes": ["The k-mesh may be coarse for the vibrations. It wasn't refined further, since a small error in their forces would change the static permittivity by under 4%.", "The least direct gap is only 1.29 eV in r²SCAN, whose gaps are usually too narrow, so the electronic permittivity and the figures that grow with it may be too large. In our tests r²SCAN's ε∞ was 7% above measurement in GaAs, but 29% in Cu₂O, whose band edge has d states.", "Of the 3.90 that the ions add to the mean permittivity, 1.00 comes from the vibration at 177 cm⁻¹ (kinetic energy 75% S and 14% Sn). The lowest vibration that adds 0.1 or more is at 53 cm⁻¹ (56% Ba, 25% Cu and 13% S), and adds 0.18. The polar vibrations' mean frequency, weighted by what each adds and taken over inverse squares, is 114 cm⁻¹.", "The lowest optical vibration's kinetic energy is 56% Ba, 25% Cu and 13% S, and the highest one's 85% S.", "The remaining notes are on the crystal's structure and ground state.", "The crystal lies 29 meV per atom above another structure of this formula, one from the Materials Project in space group P3_121."]}, "run_times": {"this_property": ["r²SCAN DFPT Γ-point phonons, permittivity and Born charges with their ground state (8 atoms, 5×5×5 k-mesh, further k-points of its own for the field's response): 4.8 min on 16 vCPUs (Intel Xeon)."]}}